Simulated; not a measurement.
{"formula": "NaInPaBr6", "space_group": "P-31c", "property": "magnetic ground state among collinear orders", "method": {"name": "r²SCAN+rVV10", "program": "dft", "known_error": "On compounds of Ce, Yb and the actinides in our tests, it told rightly whether a magnet has a net moment or is an antiferromagnet in 29 of 41, and gave moments to 30 of 43 that have no magnetic order. Its competing phases and elements may have used any of our builds. Put on one zero, their energies agreed within 0.13 meV per atom in nine of ten, but about one magnetic run in fifty ended in another state."}, "notes": ["The moments are spins alone, and a site's is that within a sphere whose radius is about 0.4 of its atom's shortest bond.", "The values with spin–orbit coupling rest on a further run, with no atom moved and the spins started along c. All the others leave it out.", "Few compounds of Pa have been made, so a missing competing phase is likelier than usual.", "A partly filled 5f shell has several states in r²SCAN, and a calculation can end in one that is up to 0.1 eV per atom above the lowest, with another gap and another ranking of the magnetic orders.", "The moments on protactinium are the spins alone, without the orbital moment, which opposes the spin and is usually as large or larger. The real moments on protactinium, and their order, may be quite different, or they may vanish.", "r²SCAN puts the filled 5f levels of protactinium too high and the empty ones too low, so the real gap may be much wider than r²SCAN's, as it was by 1.5 to 2 eV in our tests of three dioxides.", "With spin–orbit coupling a gap in r²SCAN+rVV10 is usually too narrow, so it needn't be nearer the real one than the gap without."], "caution": "Some of these results are doubtful; see the notes after them.", "values": {"magnetic_order": "ferromagnetic", "kind_of_order_is_decided_in_this_method": false, "net_moment_μB_per_formula_unit": 1.0, "magnetisation_T": 0.036, "site_moments_μB": {"Pa": 0.97}, "with_spin_orbit": {"sizes_of_spin_moments_μB": {"Pa": 0.9}, "net_spin_moment_μB_per_formula_unit": 0.94}, "without_it_on_the_same_k_points": {"sizes_of_spin_moments_μB": {"Pa": 0.97}, "net_spin_moment_μB_per_formula_unit": 1.0}, "list_of_orders": [{"order": "spins opposed in none of the Pa–Pa pairs at 7.42 Å and all at 7.99 Å", "energy_meV_per_magnetic_atom": -0.1}, {"order": "spins opposed in 2/3 of the Pa–Pa pairs at 7.42 Å and 1/3 at 7.99 Å", "energy_meV_per_magnetic_atom": 0.0}, {"order": "spins opposed in none of the Pa–Pa pairs at 7.42 Å and half at 7.99 Å", "energy_meV_per_magnetic_atom": 0.0}, {"order": "spins opposed in 2/3 of the Pa–Pa pairs at 7.42 Å and half at 7.99 Å", "energy_meV_per_magnetic_atom": 0.0}, {"order": "parallel spins", "energy_meV_per_magnetic_atom": 0}]}, "structure": {"cell": {"a": 7.417, "c": 13.499}, "sites": [["Na", "2c", "1/3", "2/3", 0.25], ["In", "2b", 0, 0, 0], ["Pa", "2d", "2/3", "1/3", 0.25], ["Br", "12i", 0.0128, 0.3711, 0.6295]], "relaxed_in": "r²SCAN+rVV10", "starting_structure": "a calculated one from the Alexandria database"}, "ground_state": {"method": "r²SCAN+rVV10", "program": "dft", "energy_above_hull_meV_per_atom": 22}, "notes_on_the_results": {"notes": ["By their coarse meshes of k-points, the list's energies can be several meV off.", "The magnetic order is undecided, since the lowest states are too close to rank with confidence. One of them has opposed spins and no net moment, and the values are for another. The spins lie 7.4 Å or more apart and hardly couple, so they would be paramagnetic at all but the lowest temperatures.", "No state is clearly lower than this one, of those found from seven collinear starts. The list's distances and energies, per Pa, are from rougher runs with fewer k-points, on the structure relaxed from parallel spins. With the full k-points, and relaxed only where that promised a gain, the best other state lies 0.1 meV per Pa lower. That is so slight that parallel spins are shown by convention. The list leaves out further states, from 0.0 up."]}}